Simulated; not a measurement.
{"formula": "TbAu3Al7", "space_group": "R-3c", "property": "Bader charges", "method": {"name": "r²SCAN, with Bader's analysis of the density", "program": "our DFT code", "known_error": "In our tests on ten compounds of lanthanides with 4f in the core, our DFT code's charge on the lanthanide was 0.03 to 0.08 e higher than VASP's, and no other element's differed by more."}, "notes": ["Sites are numbered by element in the order of the structure's list, and are given only where an element's atoms differ by 0.05 e or more.", "A Bader charge is not an oxidation state: in a salt it's usually smaller, and in an alloy it also counts how the atoms share the space.", "Our own script averages the atoms' charges, and gives any maximum of the density on a bond between two like atoms of a non-metal or metalloid to those atoms.", "Electrons between the atoms, as in an electride, count as an atom's unless the density has a maximum there.", "The values leave out spin–orbit coupling.", "The remaining notes are on the crystal's structure and ground state.", "Tb is calculated as trivalent, with its 4f electrons held in the core, so their moment and levels are left out. Its PAW file is pslibrary's, regenerated with an added f projector that was set by agreement with VASP.", "The ground state's values with spin–orbit coupling are our DFT code's without it, plus the changes that VASP finds in r²SCAN, since our DFT code can't add it with our PAW files that hold 4f electrons in the core."], "values": {"mean_charges_e": {"Tb": 1.6, "Au": -3.68, "Al": 1.35}, "charges_of_unlike_sites_e": {"Al1": 1.3, "Al2": 1.36}, "mean_basin_volumes_Å3": {"Tb": 17.3, "Au": 35.9, "Al": 10.2}}, "structure": {"cell": {"a": 8.056, "c": 20.961}, "sites": [["Tb", "6b", 0, 0, 0], ["Au", "18e", 0.3248, 0, 0.25], ["Al", "6a", 0, 0, 0.25], ["Al", "36f", 0.0101, 0.205, 0.1371]], "relaxed_in": "r²SCAN", "starting_structure": "a measured one from the Crystallography Open Database"}, "ground_state": {"method": "r²SCAN", "program": "our DFT code", "energy_above_hull_meV_per_atom": 0, "magnetic_order_without_4f_moments": "none"}, "run_times": {"this_property": ["Our DFT code, r²SCAN single point with Bader charges (22 atoms, 6×6×6 k-mesh): 20 s on 16 vCPUs (AMD EPYC)."]}}